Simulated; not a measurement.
{"formula": "K2NaNpSe4", "space_group": "P2/m", "property": "altermagnetism and spin splitting", "method": {"name": "r²SCAN+rVV10", "program": "dft", "known_error": "Its classing of a given order agreed with a second analysis for all 137 antiferromagnets in our tests, so it is as sure as the calculated order and structure."}, "notes": ["The values leave out spin–orbit coupling.", "The remaining notes are on the crystal's structure and ground state.", "A partly filled 5f shell has several states in r²SCAN, and a calculation can end in one that is up to 0.1 eV per atom above the lowest, with another gap and another ranking of the magnetic orders.", "The moments on neptunium are the spins alone, without the orbital moment, which opposes the spin and is usually as large or larger. The real moments on neptunium, and their order, may be quite different, or they may vanish.", "r²SCAN puts the filled 5f levels of neptunium too high and the empty ones too low, so the real gap may be much wider than r²SCAN's.", "r²SCAN+rVV10 can choose the wrong magnetic order, or give one to a crystal that really has none."], "structure": {"cell": {"a": 7.261, "b": 4.26, "c": 7.841, "beta": 107.74}, "sites": [["K", "1a", 0, 0, 0], ["K", "1e", 0.5, 0.5, 0], ["Na", "1f", 0, 0.5, 0.5], ["Np", "1g", 0.5, 0, 0.5], ["Se", "2m", 0.2669, 0, 0.7042], ["Se", "2n", 0.2805, 0.5, 0.2942]], "relaxed_in": "r²SCAN+rVV10", "starting_structure": "a calculated one from the Alexandria database"}, "values": {"is_altermagnet": false, "largest_spin_moment_within_a_sphere_μB": 2.63}, "ground_state": {"method": "r²SCAN+rVV10", "program": "dft", "energy_above_hull_meV_per_atom": 72, "magnetic_order": "antiferromagnetic"}, "notes_on_the_results": {"notes": ["In the calculated order, spins are parallel out to 4.26 Å, and opposed in all of the Np–Np pairs at 7.26 Å and in all at 7.84 Å. The real crystal's pattern can be another.", "It isn't an altermagnet, since a translation takes one spin's atoms to the other's, which makes the two spins' bands the same at every k-point. None of the orders that were searched is one."]}}